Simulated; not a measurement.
{"formula": "BaClF", "space_group": "P4/nmm", "property": "Seebeck coefficient against doping and temperature", "of": {"carriers": "electrons"}, "method": {"name": "Boltzmann equation at a constant relaxation time, on r²SCAN's bands with spin–orbit coupling", "program": "The DFT code and BoltzTraP2 26.3.1", "known_error": "In our only tests with gaps over 1 eV in r²SCAN, on three oxides and TiCoSb, whose gaps reach 2.2 eV, it fell short of all 14 measured coefficients, typically by a third."}, "notes": ["BoltzTraP2 interpolated the bands from 84 k-points that symmetry leaves distinct, and misses further points near the edges by about 1 meV.", "Each mass is that of one parabolic band with as many electrons and the same conductivity or Seebeck coefficient.", "The values without an axis are for grains of all orientations side by side.", "While one sign of carrier conducts, the coefficient depends on how the relaxation time changes with energy, and not on its length. The second set of values has scattering in proportion to the density of states, which in doped crystals missed measurements by more, nearly always falling short, and sometimes had the wrong sign.", "The highest power factor is sought among the dopings of 10¹⁷ to 10²¹ per cm³ that give the coefficient the carriers' own sign, and leave the Fermi level within 0.5 eV of the gap.", "Doping only moves the Fermi level in the static crystal's bands, which is crude at 10²¹ per cm³. Phonon drag and polarons are left out, and whether the crystal can be so doped or so heated isn't calculated.", "The remaining notes are on the crystal's structure and ground state.", "The gap of a halide in r²SCAN is typically 25 to 35% too narrow, by our tests."], "caution": "Some of these results are doubtful; see the notes after them.", "structure": {"origin_choice": 2, "cell": {"a": 4.405, "c": 7.24}, "sites": [["Ba", "2c", 0.25, 0.25, 0.2039], ["Cl", "2c", 0.25, 0.25, 0.6495], ["F", "2a", 0.75, 0.25, 0]], "relaxed_in": "r²SCAN", "starting_structure": "a measured one from the Crystallography Open Database"}, "values": {"net_doping_per_cm3": [1e+18, 1e+19, 1e+20, 1e+21], "seebeck_coefficient_microvolt_per_K": {"300 K": [-424, -232, -79, null], "600 K": [-514, -318, -139, null], "900 K": [-567, -370, -182, null]}, "seebeck_coefficient_with_scattering_by_density_of_states_microvolt_per_K": {"300 K": [-376, -189, -54, null], "600 K": [-467, -273, -103, null], "900 K": [-520, -323, -142, null]}, "seebeck_coefficient_by_axis_microvolt_per_K": {"a": {"300 K": [-424, -232, -79, null], "600 K": [-514, -318, -139, null], "900 K": [-567, -370, -183, null]}, "c": {"300 K": [-424, -232, -78, null], "600 K": [-513, -317, -138, null], "900 K": [-565, -368, -181, null]}}, "conductivity_over_relaxation_time_1e18_per_ohm_m_s": {"300 K": [0.05, 0.5, 4.9, null], "600 K": [0.05, 0.49, 4.9, null], "900 K": [0.049, 0.49, 4.8, null]}, "conductivity_over_relaxation_time_by_axis_1e18_per_ohm_m_s": {"a": {"300 K": [0.06, 0.6, 5.9, null], "600 K": [0.059, 0.59, 5.9, null], "900 K": [0.059, 0.59, 5.8, null]}, "c": {"300 K": [0.03, 0.3, 3.0, null], "600 K": [0.03, 0.3, 2.9, null], "900 K": [0.029, 0.29, 2.9, null]}}, "fermi_level_above_the_conduction_band_bottom_eV": {"300 K": [-0.06, 0.0, 0.13, null], "600 K": [-0.18, -0.06, 0.11, null], "900 K": [-0.32, -0.13, 0.08, null]}, "conductivity_mass_in_electron_masses": {"300 K": [0.56, 0.56, 0.57, null], "600 K": [0.57, 0.57, 0.58, null], "900 K": [0.58, 0.58, 0.58, null]}, "seebeck_mass_in_electron_masses": {"300 K": [0.58, 0.59, 0.59, null], "600 K": [0.59, 0.59, 0.59, null], "900 K": [0.59, 0.59, 0.59, null]}, "highest_power_factor_over_relaxation_time_1e10_W_per_m_K2_s": {"300 K": 3.4, "600 K": 9.4, "900 K": 17}, "doping_at_that_power_factor_per_cm3": {"300 K": 4e+19, "600 K": 1e+20, "900 K": 2e+20}, "seebeck_coefficient_at_that_power_factor_microvolt_per_K": {"300 K": -130, "600 K": -131, "900 K": -134}, "gap_of_these_bands_eV": 5.91}, "ground_state": {"method": "r²SCAN", "program": "dft", "energy_above_hull_meV_per_atom": 0, "magnetic_order": "none"}, "notes_on_the_results": {"notes": ["The bands have a gap of 5.91 eV, against a gap of 5.95 eV without spin–orbit coupling.", "Within 0.3 eV of their bottom, the conduction bands have minima at Γ (one valley).", "A null Seebeck coefficient at one doping is where the Fermi level would lie over 0.5 eV beyond the gap, which wasn't calculated."]}, "run_times": {"this_property": ["r²SCAN+SOC single point with band energies, 2 runs (6 atoms, 64 k-points): 7 s (bands at 40 k-points) and 7 s (bands at 48 k-points) on 16 vCPUs (AMD EPYC).", "r²SCAN+SOC single point with band energies (6 atoms, 64 k-points, bands at 20 k-points): 11 s on 4 vCPUs (AMD EPYC).", "BoltzTraP2, band interpolation and Boltzmann transport (6 atoms, 8 bands, 84 irreducible k-points): 6 s on 4 vCPUs (Intel Xeon).", "BoltzTraP2, band interpolation and search for valleys (6 atoms, 8 bands, 84 irreducible k-points): 2 s on 4 vCPUs (Intel Xeon).", "Together these used 5.0 vCPU-minutes."]}}